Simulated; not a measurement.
{"formula": "Sc6IrAu5", "space_group": "Cmmm", "property": "plasma frequency and Fermi velocity", "method": {"name": "r²SCAN", "program": "The DFT code and BoltzTraP2 26.3.1", "known_error": "In our tests on 28 metals, its plasma frequencies missed the measured ones by 13% in the median and were mostly too high, most of all in the magnets Fe and FeSn, at 1.7 and 2.6 times the measured."}, "notes": ["BoltzTraP2 interpolated the bands from 7322 irreducible k-points. The sums over the Fermi surface are at 300 K, without spin–orbit coupling. The plasma frequency is Drude's, unscreened. All electrons are taken to have one mean free path λ, which isn't calculated. Correlations that make electrons heavier are left out."], "values": {"plasma_frequency_eV": 4.77, "rms_fermi_velocity_1e5_m_per_s": 5.24, "resistivity_times_mean_free_path_1e-16_ohm_m2": 12.1, "lowest_plasma_frequency_eV": 4.22, "highest_plasma_frequency_eV": 5.47, "resistivity_times_mean_free_path_along_best_axis_1e-16_ohm_m2": 9.9, "resistivity_times_mean_free_path_along_worst_axis_1e-16_ohm_m2": 14.7}, "structure": {"cell": {"a": 4.758, "b": 14.256, "c": 6.692}, "sites": [["Sc", "4k", 0, 0, 0.2413], ["Sc", "8n", 0, 0.3378, 0.2445], ["Ir", "2b", 0.5, 0, 0], ["Au", "2c", 0.5, 0, 0.5], ["Au", "4i", 0, 0.1662, 0], ["Au", "4j", 0, 0.1678, 0.5]], "relaxed_in": "r²SCAN", "starting_structure": "a calculated one from the Alexandria database"}, "ground_state": {"method": "r²SCAN", "program": "dft", "energy_above_hull_meV_per_atom": 19, "magnetic_order": "none"}, "notes_on_the_results": {"notes": ["The plasma frequency is 5.47 eV along c, 4.52 along a and 4.22 along b, with a root mean square of 4.77. On their own k-mesh, these sums have 0.60 states per eV and atom at the Fermi level.", "The resistivity times λ is 9.90 × 10⁻¹⁶ Ω m² along c, 12.8 along a and 14.7 along b, with a harmonic mean of 12.1."]}, "run_times": {"this_property": ["r²SCAN single point with band energies, 21 runs (12 atoms, 192 k-points): from 11 s (bands at 70 k-points) to 37 s (bands at 915 k-points) on 16 vCPUs (AMD EPYC), summing to 9.5 min.", "BoltzTraP2, band interpolation and Boltzmann transport, 5 runs (12 atoms, 10 bands): from 5 s (168 irreducible k-points) to 43 s (2,620 irreducible k-points) on 4 vCPUs (AMD EPYC), summing to 78 s.", "BoltzTraP2, band interpolation and Boltzmann transport (12 atoms, 10 bands, 7,322 irreducible k-points): 3.1 min on 32 vCPUs (Intel Xeon).", "Together these used 4.3 vCPU-hours."]}}